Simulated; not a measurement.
{"formula": "RuIrGaAl", "space_group": "Pmmm", "property": "Mössbauer parameters", "of": {"nucleus": "99Ru"}, "method": {"name": "r²SCAN", "program": "dft", "known_error": "In our tests its isomer shifts missed 11 measured ones by 0.06 mm/s on average, of a range of 1.9."}, "notes": ["The parameters are for atoms at rest. Velocities are for the γ ray of 89.4 keV. The coupling is eQVzz, for the excited level's tabulated quadrupole moment Q of +231 mb (Stone, IAEA, INDC(NDS)-0833, 2021).", "The isomer shift is against Ru metal, from the density at the nucleus by a straight line that is fitted to the measured shifts of 11 sites. Four of those are complex ions, which we calculated in salts of our own choice. We haven't compared this nucleus's calculated couplings with measured ones.", "Spin–orbit coupling is left out, which can move the gradients at and beside Ir. In our tests it moved some heavy elements' by next to nothing, and Bi's in Bi₂Se₃ by over half."], "values": {"sites": {"Ru": {"isomer_shift_mm_per_s": -0.55, "quadrupole_coupling_mm_per_s": -0.34, "Vzz_1e21_V_per_m2": -4.36, "asymmetry": 0.29, "Vzz_axis": "along a"}}}, "structure": {"cell": {"a": 3.002, "b": 4.218, "c": 4.244}, "sites": [["Ru", "1a", 0, 0, 0], ["Ir", "1g", 0, 0.5, 0.5], ["Ga", "1f", 0.5, 0.5, 0], ["Al", "1d", 0.5, 0, 0.5]], "relaxed_in": "r²SCAN", "starting_structure": "a calculated one from the Alexandria database"}, "ground_state": {"method": "r²SCAN", "program": "dft", "energy_above_hull_meV_per_atom": 24, "magnetic_order": "none"}, "notes_on_the_results": {"notes": ["By Löwdin's projections, Ru's d orbitals hold 7.62 electrons, and dxy + dx²−y² − (dxz + dyz)/2 − dz² is −0.06, with z along the axis of Vzz. These counts move charge from anions to cations, so they compare only between sites with like neighbours, and to about 0.03 electron. A positive imbalance makes Vzz more positive, but uneven p orbitals, which aren't counted, often outweigh it."]}, "run_times": {"this_property": ["r²SCAN single point with electric field gradients, 2 runs (4 atoms): 12 s (18,468 k-points) and 12 s (7,056 k-points) on 16 vCPUs.", "r²SCAN single point (4 atoms, 3,872 k-points): 27 s on 4 vCPUs (Intel Xeon).", "Together these used 8.2 vCPU-minutes."]}}